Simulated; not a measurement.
{"formula": "Na3MnIn3S8", "space_group": "R-3m", "property": "refractive index and optical absorption", "method": {"name": "r²SCAN by independent particles, moved to HSE06's gap, without excitons, local fields, phonons or spin–orbit coupling", "program": "dft", "known_error": "We have no test on magnets, and in our tests on 54 other crystals with direct gaps over 1.2 eV, it missed the refractive index measured below the gap by 3% on average."}, "notes": ["In a magnet one shift for all transitions is crude, and those within an ion's own shell, which colour many such crystals, are missing.", "Spin–orbit coupling, which is left out, may change the gap and this spectrum.", "The onsets share the error of HSE06's gap. In our tests on 44 magnetic insulators of 3d metals, HSE06 missed the measured gap, mostly an edge of absorption, by 0.7 eV on average, and was usually too wide.", "The remaining notes are on the crystal's structure and ground state.", "r²SCAN can choose the wrong magnetic order, or give one to a crystal that really has none."], "caution": "Some of these results are doubtful; see the notes after them.", "structure": {"cell": {"a": 7.477, "c": 20.123}, "sites": [["Na", "9d", 0.5, 0, 0.5], ["Mn", "3a", 0, 0, 0], ["In", "9e", 0.5, 0, 0], ["S", "6c", 0, 0, 0.2603], ["S", "18h", 0.1533, 0.8467, 0.0684]], "relaxed_in": "r²SCAN", "starting_structure": "a calculated one from the Alexandria database"}, "values": {"refractive_index_at_long_wavelengths": 2.56, "electronic_permittivity": 6.55, "refractive_index_at_589_nm": 3.04, "refractive_index_at_589_nm_by_polarisation": {"across c": 3.27, "along c": 2.52}, "birefringence_at_long_wavelengths": 0.248, "birefringence_at_589_nm": 0.852, "abbe_number": null, "onset_of_direct_absorption_at_1_per_μm_eV": 1.69, "onset_above_band_gap_eV": 0.21, "onset_of_direct_absorption_at_10_per_μm_eV": 2.15, "direct_absorption_at_589_nm_per_μm": 9.0, "efficiency_of_an_ideal_solar_cell_0.5_μm_thick_by_direct_absorption_percent": 26.3}, "ground_state": {"method": "r²SCAN", "program": "dft", "energy_above_hull_meV_per_atom": 35, "magnetic_order": "antiferromagnetic"}, "notes_on_the_results": {"notes": ["Every transition is moved up by 0.36 eV, which makes the least direct gap 1.48 eV, as in HSE06. That is also its band gap.", "The transition across r²SCAN's least direct gap is weak: its Kane energy 2|p|²/m is 0.01 eV, as a mean over polarisations (0.01 across c and 0.02 along c). The first transition at that point whose mean Kane energy is 1 eV or more lies 2.08 eV higher.", "Some polarisation reaches 1 per μm at 1.63 eV, and at 1.81 eV all of them do, a spread of 0.18 eV. By axis, it is first reached at 1.68 eV across c and 1.71 eV along c.", "Up to 8 eV, the mean ε₂, smoothed by 0.1 eV, has peaks of 3.9 at 2.5 eV, 5.2 at 4.1 eV, 7.3 at 5.3 eV and 7.2 at 6.2 eV.", "Light of 589 nm lies above the direct gap, so the index there is the real part of a complex one, which we haven't tested and which can change fast with the wavelength. The mean index doesn't rise from 656 nm to 486, where it is 2.97 and 2.69, so it has no Abbe number.", "Sunlight (AM1.5G) offers 29.6 mA/cm² above the band gap of 1.48 eV, of which a film 500 nm thick on a mirror, with no reflection at its front, absorbs 24.2. With only the radiative loss of a perfect absorber with that gap, a film's efficiency would be 26.3%.", "The order of its spins splits polarisations that the given structure makes alike, so the spread of the onsets is unsure, and the birefringence may owe something to that order.", "The remaining notes are on the crystal's structure and ground state.", "Without a U, the gap in r²SCAN of a compound with moments on an open d shell can be several times too narrow."]}, "run_times": {"this_property": ["HSE06 single point with band energies (30 atoms, 15 k-points, bands at 6 k-points, spin-polarised): 3.5 min on 32 vCPUs (Intel Xeon).", "PBEsol+U single point (30 atoms, 4 k-points, spin-polarised): 17 s on 4 vCPUs (Intel Xeon).", "HSE06 single point (30 atoms, 15 k-points, spin-polarised): 73 s on 32 vCPUs (Intel Xeon).", "r²SCAN single point with independent-particle optics (30 atoms, 64 k-points, 261 bands, k·p interpolation between the k-points, spin-polarised): 2.8 min on 16 vCPUs (Intel Xeon).", "r²SCAN single point with independent-particle optics (30 atoms, 64 k-points, 1 k-point for the optics, 53 empty bands, spin-polarised): 54 s on 16 vCPUs (Intel Xeon).", "Together these used 3.5 vCPU-hours."]}}